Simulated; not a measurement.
{"formula": "LaMn2GeSi", "space_group": "I4mm", "property": "relaxed structure and formation energy", "method": {"name": "r²SCAN", "program": "dft", "known_error": "On magnetic metals in our tests, it missed measured formation enthalpies by 0.08 eV per atom and volumes by 2% on average. Its competing phases and elements may have used any of our builds. Put on one zero, their energies agreed within 0.13 meV per atom in nine of ten, but about one magnetic run in fifty ended in another state."}, "notes": ["A learned potential took the relaxation's first steps, and DFT finished it. No distortion of lower symmetry was looked for, except any that an order of spins or orbitals brings, so the crystal may be unstable against one.", "The hull is built from a list of measured and predicted phases of these elements, in the same method. Most of those were relaxed by a learned potential and then loosely by DFT, which in a few left the potential's cell as it was.", "In our tests the cohesive energies of 22 transition metals missed by 0.4 eV per atom on average, and a compound carries its elements' errors in proportion.", "The states at the Fermi level are averaged over about 0.1 eV.", "Our list of phases has no other structure of this formula, so none was compared.", "r²SCAN can give a metal moments that are too large, or that the real one lacks, and can choose the wrong order.", "r²SCAN's large moments on Mn made several metals' volumes over 5% too large in our tests."], "caution": "Some of these results are doubtful; see the notes after them.", "structure": {"cell": {"a": 4.208, "c": 10.798}, "sites": [["La", "2a", 0, 0, 0], ["Mn", "4b", 0, 0.5, 0.2468], ["Ge", "2a", 0, 0, 0.3817], ["Si", "2a", 0, 0, 0.6206]], "relaxed_in": "r²SCAN", "before_relaxation": {"source": "a calculated one from the Open Quantum Materials Database", "space_group": "I4mm", "cell": {"a": 4.027, "c": 10.884}, "sites": [["La", "2a", 0, 0, 0], ["Mn", "4b", 0, 0.5, 0.2448], ["Ge", "2a", 0, 0, 0.3734], ["Si", "2a", 0, 0, 0.6288]]}}, "values": {"formation_energy_eV_per_atom": -0.641, "energy_above_hull_meV_per_atom": 2, "cohesive_energy_eV_per_atom": 4.43, "band_gap_eV": 0.0, "states_at_fermi_level_per_eV_per_atom": 0.45, "unenhanced_sommerfeld_coefficient_mJ_per_K2_per_mol_of_atoms": 1.05, "density_g_per_cm3": 6.07, "volume_Å3_per_atom": 19.12, "magnetic_order": "antiferromagnetic", "kind_of_order_is_decided_in_this_method": true, "net_moment_μB_per_formula_unit": 0.0, "dimensions_of_bonding": 3, "is_polar": true, "nearest_neighbours_Å": {"Mn–Si": 2.51, "Mn–Ge": 2.56, "La–Ge": 3.24}, "neighbours": {"La": "4 Ge at 3.24 Å, 4 Si at 3.25 Å and 8 Mn (4 at 3.40 and 4 at 3.45 Å)", "Mn": "2 Si at 2.51 Å, 2 Ge at 2.56 Å, 4 Mn at 2.98 Å and 4 La (2 at 3.40 and 2 at 3.45 Å)", "Ge": "4 Mn at 2.56 Å, 1 Si at 2.58 Å and 4 La at 3.24 Å", "Si": "4 Mn at 2.51 Å, 1 Ge at 2.58 Å and 4 La at 3.25 Å"}, "lowest_mixture_of_other_formulas": [{"formula": "LaMn2Ge2", "space_group": "I4/mmm", "share_of_atoms": 0.5, "formation_energy_eV_per_atom": -0.653, "structure_is_from": "the Materials Project"}, {"formula": "LaMn2Si2", "space_group": "I4/mmm", "share_of_atoms": 0.5, "formation_energy_eV_per_atom": -0.631, "structure_is_from": "the Materials Project"}], "energy_above_that_mixture_meV_per_atom": 2}, "notes_on_the_results": {"notes": ["The formation energy is relative to double hcp La, antiferromagnetic δ-Mn (lower in r²SCAN than its usual form), diamond Ge and diamond Si.", "In its magnetic order, a distortion shifts atoms by up to 0.03 Å, which is averaged out in the structure that is given."]}, "run_times": {"relaxation_and_ground_state": ["The learned potential PET-OMat, first guess at the structure, which DFT may not use (5 atoms): 8 s on 4 vCPUs (AMD EPYC).", "r²SCAN single point, 11 runs (spin-polarised): from 8 s (5 atoms, 128 k-points) to 30 s (5 atoms, 1,152 k-points) on 4 vCPUs (AMD EPYC), summing to 2.9 min.", "r²SCAN single point, 6 runs (spin-polarised): from 12 s (20 atoms, 98 k-points, light settings) to 46 s (20 atoms, 288 k-points) on 16 vCPUs (AMD EPYC), summing to 2.2 min.", "r²SCAN relaxation, 6 runs (spin-polarised): from 12 s (10 atoms, 196 k-points, 6 steps) to 26 s (20 atoms, 98 k-points, 6 steps) on 16 vCPUs (AMD EPYC), summing to 1.9 min.", "r²SCAN single point with band energies (20 atoms, 288 k-points, bands at 70 k-points, spin-polarised): 57 s on 16 vCPUs (AMD EPYC).", "Together these used 91 vCPU-minutes."]}}